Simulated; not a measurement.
{"formula": "Ba6Au2In", "space_group": "Immm", "property": "Bader charges", "method": {"name": "r²SCAN, with Bader's analysis of the density", "program": "our DFT code", "known_error": "In our tests on over 100 crystals, our DFT code's and VASP's mean charges of an element differed by 0.01 e in the median, and by about 0.3 e at most, in perchlorates, where our DFT code's match a calculation with all the electrons."}, "notes": ["Sites are numbered by element in the order of the structure's list, and are given only where an element's atoms differ by 0.05 e or more.", "A Bader charge is not an oxidation state: in a salt it's usually smaller, and in an alloy it also counts how the atoms share the space.", "Our own script averages the atoms' charges, and gives any maximum of the density on a bond between two like atoms of a non-metal or metalloid to those atoms.", "The values leave out spin–orbit coupling.", "The remaining notes are on the crystal's structure and ground state.", "r²SCAN can give a metal moments that are too large, or that the real one lacks, and can choose the wrong order."], "caution": "Some of these results are doubtful; see the notes after them.", "structure": {"cell": {"a": 10.892, "b": 11.716, "c": 12.04}, "sites": [["Ba", "8l", 0, 0.3168, 0.2416], ["Ba", "8m", 0.1858, 0, 0.1597], ["Ba", "8n", 0.283, 0.3278, 0], ["Au", "4g", 0, 0.1767, 0], ["Au", "4i", 0, 0, 0.3773], ["In", "2b", 0, 0.5, 0.5], ["In", "2d", 0.5, 0, 0.5]], "relaxed_in": "r²SCAN", "starting_structure": "a calculated one from the Alexandria database"}, "values": {"mean_charges_e": null}, "ground_state": {"method": "r²SCAN", "program": "our DFT code", "energy_above_hull_meV_per_atom": 15, "magnetic_order": "ferromagnetic"}, "notes_on_the_results": {"notes": ["A run for this analysis departs from the ground state's: a moment differs by 0.31 μB. So one of the two isn't converged, or they are in different states. For that reason its figures, which follow, don't count as the crystal's values.", "Bader charges, in e, as each element's mean: Ba +0.83, Au −1.48 and In −2.01.", "Where an element's atoms differ, their charges by site are: Ba1 +0.59, Ba2 +0.95, Ba3 +0.94, Au1 −1.52, Au2 −1.44, In1 −2.18 and In2 −1.84.", "The atoms' regions have mean volumes, in Å³, of: Ba 39.5, Au 41.9 and In 63.5."]}, "run_times": {"this_property": ["Our DFT code, r²SCAN single point with Bader charges, 2 runs (18 atoms, 5×5×5 k-mesh, spin-polarised): 2.6 to 4.9 min each on 16 vCPUs."]}}